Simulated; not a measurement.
{"formula": "Ga3AsTe2Se", "space_group": "Cm", "property": "spin–orbit splittings at the band edges", "method": {"name": "r²SCAN with spin–orbit coupling", "program": "dft", "known_error": "In our tests on 11 semiconductors with no atom heavier than tellurium, r²SCAN's split-off energies were typically 5% under the measured ones (in Carrier and Wei, arXiv:cond-mat/0403409), while its gaps are usually too narrow, and its spin splittings have had only one test against measurement (Sakano et al., arXiv:1205.3005)."}, "notes": ["The bands, and so the gap, were made self-consistent with spin–orbit coupling, with no atom moved.", "Coordinates of k are in the reciprocal axes of the conventional cell.", "The remaining notes are on the crystal's structure and ground state.", "Without spin–orbit coupling, a narrow gap in r²SCAN+rVV10 of a compound of Sb, Te, Hg or Tl can be too wide as well as too narrow."], "caution": "Some of these results are doubtful; see the notes after them.", "values": {"r²SCAN_gap_without_the_coupling_eV": 0.96, "r²SCAN_gap_with_the_coupling_eV": 0.87, "valence_top_at": "near k = (0.01, 0.01, 0)", "conduction_bottom_at": "near k = (0.01, 0.01, 0)", "valence_spin_splitting_meV": 7, "valence_spin_splitting_coefficient_α_eV_Å": 0.44, "conduction_spin_splitting_meV": 14, "conduction_spin_splitting_coefficient_α_eV_Å": 0.76}, "structure": {"cell": {"a": 13.361, "b": 4.065, "c": 7.073, "beta": 99.12}, "sites": [["Ga", "2a", 0, 0, 0], ["Ga", "2a", 0.2358, 0, 0.7912], ["Ga", "2a", 0.4863, 0, 0.527], ["As", "2a", 0.4242, 0, 0.8335], ["Te", "2a", 0.6836, 0, 0.5537], ["Te", "2a", 0.9103, 0, 0.3132], ["Se", "2a", 0.1775, 0, 0.0867]], "relaxed_in": "r²SCAN+rVV10", "starting_structure": "a calculated one, made by putting other elements into a structure from the Materials Project or the Crystallography Open Database and relaxing it with the learned potential PET-OMat"}, "ground_state": {"method": "r²SCAN+rVV10", "program": "dft", "energy_above_hull_meV_per_atom": 17, "magnetic_order": "none"}, "notes_on_the_results": {"notes": ["Without the coupling, the valence edge at Γ has three levels within 444 meV. With it, the second pair of levels there lies 290 meV lower than the first, and the third 753 meV lower. The closest fit to one threefold level has a split-off energy of 529 meV. That doesn't count as a value, since levels so far apart may be unrelated, and fit by chance.", "Without the coupling, the conduction edge isn't a threefold level that lies clear of the other bands, so it gets no split-off energy.", "Spins at the valence edge: the band's two branches lie 7.0 meV apart. The edge lies 0.008 Å⁻¹ from Γ, where time reversal makes them meet, and 1.4 meV higher than the band there. Near Γ they part by 2αk, with a linear coefficient α of 0.44 eV Å along [0 1 0], 0.09 roughly along [1 0 3], and next to nothing at right angles to both. The spins keep mostly to one axis, along [2 0 −3]. Their component along it makes up 97% of their squared length, with each direction of k weighted by its splitting squared. Rashba's pattern makes up 57% of the spins' squared length, with the same weights.", "Spins at the conduction edge: the band's two branches lie 14 meV apart. The edge lies 0.009 Å⁻¹ from Γ, where time reversal makes them meet, and 3.2 meV lower than the band there. Near Γ they part by 2αk, with a linear coefficient α of 0.76 eV Å across [2 0 1] and next to nothing along it. The spins circle round the point at right angles to k, in Rashba's pattern. Their component along any one axis makes up at most 53% of their squared length, with each direction of k weighted by its splitting squared. Rashba's pattern makes up 100% of the spins' squared length, with the same weights."]}, "run_times": {"this_property": ["r²SCAN single point, 2 runs (7 atoms): 11 s (60 k-points) and 25 s (225 k-points) on 4 vCPUs (AMD EPYC).", "r²SCAN single point with band energies (7 atoms, 128 k-points, bands at 180 k-points): 15 s on 16 vCPUs (AMD EPYC).", "r²SCAN single point with band energies (7 atoms, 128 k-points, bands at 15 k-points): 20 s on 4 vCPUs (AMD EPYC).", "r²SCAN+SOC single point with band energies (7 atoms, 80 k-points, with a search for the band edges over many further k-points): 36 s on 16 vCPUs (AMD EPYC).", "Together these used 17 vCPU-minutes."]}}